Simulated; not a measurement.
{"formula": "Ca2Rh3Ir2B4", "space_group": "Fmmm", "property": "plasma frequency and Fermi velocity", "method": {"name": "r²SCAN", "program": "The DFT code and BoltzTraP2 26.3.1", "known_error": "In our tests on 28 metals, its plasma frequencies missed the measured ones by 13% in the median and were mostly too high, most of all in the magnets Fe and FeSn, at 1.7 and 2.6 times the measured."}, "notes": ["BoltzTraP2 interpolated the bands from 240 irreducible k-points. The sums over the Fermi surface are at 300 K, without spin–orbit coupling. The plasma frequency is Drude's, unscreened. All electrons are taken to have one mean free path λ, which isn't calculated. Correlations that make electrons heavier are left out."], "values": {"plasma_frequency_eV": 3.4, "rms_fermi_velocity_1e5_m_per_s": 4.29, "resistivity_times_mean_free_path_1e-16_ohm_m2": 20.6, "lowest_plasma_frequency_eV": 2.95, "highest_plasma_frequency_eV": 3.87, "resistivity_times_mean_free_path_along_best_axis_1e-16_ohm_m2": 16.6, "resistivity_times_mean_free_path_along_worst_axis_1e-16_ohm_m2": 25.5}, "structure": {"cell": {"a": 5.469, "b": 9.799, "c": 11.252}, "sites": [["Ca", "8i", 0, 0, 0.3585], ["Rh", "4a", 0, 0, 0], ["Rh", "8e", 0.25, 0.25, 0], ["Ir", "8f", 0.25, 0.25, 0.25], ["B", "16m", 0, 0.1586, 0.1322]], "relaxed_in": "r²SCAN", "starting_structure": "a calculated one from the Open Quantum Materials Database"}, "ground_state": {"method": "r²SCAN", "program": "dft", "energy_above_hull_meV_per_atom": 5, "magnetic_order": "none"}, "notes_on_the_results": {"notes": ["The plasma frequency is 3.87 eV along c, 3.32 along a and 2.95 along b, with a root mean square of 3.40. On their own k-mesh, these sums have 0.33 states per eV and atom at the Fermi level.", "The resistivity times λ is 16.6 × 10⁻¹⁶ Ω m² along c, 21.5 along a and 25.5 along b, with a harmonic mean of 20.6."]}, "run_times": {"this_property": ["r²SCAN single point with band energies, 3 runs (11 atoms, 7×7×7 k-mesh): from 8 s (bands at 99 k-points) to 16 s (bands at 320 k-points) on 16 vCPUs (AMD EPYC), summing to 33 s.", "BoltzTraP2, band interpolation and Boltzmann transport, 2 runs (11 atoms, 5 bands): 7 s (99 irreducible k-points) and 8 s (240 irreducible k-points) on 4 vCPUs (AMD EPYC).", "Together these used 9.8 vCPU-minutes."]}}